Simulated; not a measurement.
{"formula": "In4Se3", "space_group": "Pnnm", "property": "Seebeck coefficient against doping and temperature", "of": {"carriers": "holes"}, "method": {"name": "Boltzmann equation at a constant relaxation time, on r²SCAN's bands with spin–orbit coupling and without rVV10", "program": "The DFT code and BoltzTraP2 26.3.1", "known_error": "In our tests on 18 doped crystals with gaps under 1 eV in r²SCAN, it missed 76 measured coefficients by 24 μV/K in the median, and nine in ten by under 100. Our checks add no k-points between the lines that a note describes, so a value can occasionally be off by several times what they show, above all where many bands cross near an edge, as in a supercell."}, "notes": ["The undoped values hang on the gap, and the coefficient above all on the assumption that electrons and holes have the same relaxation time. At 300 K they hold only for a perfect crystal, since a real one's defects can outnumber so few carriers.", "Each mass is that of one parabolic band with as many holes and the same conductivity or Seebeck coefficient. Those are of the holes alone, and count the undoped crystal's own among them.", "The values without an axis are for grains of all orientations side by side.", "While one sign of carrier conducts, the coefficient depends on how the relaxation time changes with energy, and not on its length. The second set of values has scattering in proportion to the density of states, which in doped crystals missed measurements by more, nearly always falling short, and sometimes had the wrong sign.", "The highest power factor is sought among the dopings of 10¹⁷ to 10²¹ per cm³ that give the coefficient the carriers' own sign, and leave the Fermi level within 0.5 eV of the gap.", "Doping only moves the Fermi level in the static crystal's bands, which is crude at 10²¹ per cm³. Phonon drag and polarons are left out, and whether the crystal can be so doped or so heated isn't calculated."], "caution": "Some of these results are doubtful; see the notes after them.", "structure": {"cell": {"a": 12.369, "b": 15.302, "c": 4.099}, "sites": [["In", "4g", 0.0251, 0.1865, 0], ["In", "4g", 0.1048, 0.4253, 0], ["In", "4g", 0.1434, 0.0327, 0], ["In", "4g", 0.1607, 0.7099, 0], ["Se", "4g", 0.3432, 0.4241, 0], ["Se", "4g", 0.3484, 0.0957, 0], ["Se", "4g", 0.3609, 0.7704, 0]], "relaxed_in": "r²SCAN+rVV10", "starting_structure": "a calculated one from the Materials Project"}, "values": {"net_doping_per_cm3": [1e+18, 1e+19, 1e+20, 1e+21], "seebeck_coefficient_microvolt_per_K": {"300 K": [374, 179, 44, 11], "600 K": [367, 259, 101, 46], "900 K": [-76, 262, 160, 80]}, "seebeck_coefficient_with_scattering_by_density_of_states_microvolt_per_K": {"300 K": [344, 147, -6, -30], "600 K": [207, 205, 25, -70], "900 K": [-204, 115, 70, -63]}, "seebeck_coefficient_by_axis_microvolt_per_K": {"a": {"300 K": [380, 186, 59, 15], "600 K": [325, 274, 122, 72], "900 K": [-155, 251, 189, 112]}, "b": {"300 K": [369, 174, 31, -24], "600 K": [393, 246, 76, -2], "900 K": [19, 262, 126, 27]}, "c": {"300 K": [401, 206, 79, 35], "600 K": [296, 314, 164, 68], "900 K": [-178, 272, 230, 105]}}, "conductivity_over_relaxation_time_1e18_per_ohm_m_s": {"300 K": [0.11, 1.0, 7.0, 17], "600 K": [0.096, 0.82, 5.6, 16], "900 K": [0.34, 0.61, 4.1, 15]}, "conductivity_over_relaxation_time_by_axis_1e18_per_ohm_m_s": {"a": {"300 K": [0.055, 0.55, 4.3, 14], "600 K": [0.057, 0.46, 3.6, 14], "900 K": [0.28, 0.39, 2.8, 14]}, "b": {"300 K": [0.24, 2.3, 14, 16], "600 K": [0.19, 1.7, 10, 16], "900 K": [0.49, 1.1, 7.2, 16]}, "c": {"300 K": [0.027, 0.28, 3.1, 21], "600 K": [0.037, 0.29, 2.9, 18], "900 K": [0.24, 0.31, 2.4, 16]}}, "undoped_seebeck_coefficient_microvolt_per_K": {"300 K": null, "600 K": -118, "900 K": -158}, "undoped_seebeck_coefficient_with_scattering_by_density_of_states_microvolt_per_K": {"300 K": -501, "600 K": -296, "900 K": -231}, "undoped_seebeck_coefficient_by_axis_microvolt_per_K": {"a": {"300 K": -393, "600 K": -240, "900 K": -221}, "b": {"300 K": null, "600 K": null, "900 K": -71}, "c": {"300 K": -581, "600 K": -310, "900 K": -238}}, "undoped_conductivity_over_relaxation_time_1e18_per_ohm_m_s": {"300 K": 0.00039, "600 K": 0.054, "900 K": 0.37}, "undoped_conductivity_over_relaxation_time_by_axis_1e18_per_ohm_m_s": {"a": {"300 K": 0.00031, "600 K": 0.045, "900 K": 0.32}, "b": {"300 K": 0.0006, "600 K": 0.078, "900 K": 0.5}, "c": {"300 K": 0.00026, "600 K": 0.038, "900 K": 0.28}}, "undoped_carriers_of_each_sign_per_cm3": {"300 K": 1400000000000000.0, "600 K": 2.2e+17, "900 K": 1.8e+18}, "fermi_level_below_the_valence_band_top_eV": {"300 K": [-0.05, 0.02, 0.17, 0.38], "600 K": [-0.16, -0.04, 0.13, 0.36], "900 K": [-0.24, -0.13, 0.07, 0.34]}, "conductivity_mass_in_electron_masses": {"300 K": [0.26, 0.27, 0.4, 1.7], "600 K": [0.33, 0.35, 0.5, 1.8], "900 K": [0.51, 0.52, 0.68, 1.8]}, "seebeck_mass_in_electron_masses": {"300 K": [0.39, 0.37, 0.32, 0.38], "600 K": [0.37, 0.37, 0.39, 0.77], "900 K": [0.44, 0.44, 0.49, 0.93]}, "highest_power_factor_over_relaxation_time_1e10_W_per_m_K2_s": {"300 K": 3.4, "600 K": 6.8, "900 K": 11}, "doping_at_that_power_factor_per_cm3": {"300 K": 1e+19, "600 K": 3e+19, "900 K": 1e+20}, "seebeck_coefficient_at_that_power_factor_microvolt_per_K": {"300 K": 164, "600 K": 165, "900 K": 154}, "gap_of_these_bands_eV": 0.42}, "ground_state": {"method": "r²SCAN+rVV10", "program": "dft", "energy_above_hull_meV_per_atom": 9, "magnetic_order": "none"}, "notes_on_the_results": {"notes": ["The undoped crystal's own electrons and holes change the coefficient by 10 μV/K or more up to 10¹⁸ per cm³ at 600 K and up to 10¹⁹ at 900 K, and the second set's often at heavier doping and lower temperature too. Those values, of which some even have their sign reversed, hang on the gap, and on giving electrons and holes the same relaxation time. r²SCAN usually makes a gap too narrow. HSE06 gives these bands a gap of 0.59 eV.", "The bands have a gap of 0.42 eV, against a gap of 0.42 eV without spin–orbit coupling.", "The sums count the calculated bands' states within 1.2 eV of the band edges, with BoltzTraP2's limit on the Fermi function's argument (fd._FD_XMAX) set to 60. For the second set, our script finds the mean squared velocity at each energy in bins of 0.005 meV, on up to eight randomly shifted k-meshes.", "BoltzTraP2 interpolated the bands from 517 k-points that symmetry leaves distinct, and misses further points near the edges by about 3 meV. The crystal's lattice planes lie up to 15.3 Å apart, so each k-point near a band edge was put on a line of 16 across the zone, at right angles to those planes. As a check, the sums were repeated with lines of half as many, and with a Fourier series that is smoother from one line to the next, each time with other random shifts. That changes the given tables of Seebeck coefficients and conductivities by 5% or less, with a coefficient's size taken as at least 86 μV/K and at most 500. Any that it changes by over 5%, or doesn't give, is null, as is an axis's coefficient wherever its conductivity is. So is any mass or power factor that rests on one, or itself changes by over 10%, or whose best doping isn't settled.", "The remaining notes are on the crystal's structure and ground state.", "In r²SCAN+rVV10, a gap as narrow as this crystal's is often half the real one, or less."]}, "run_times": {"this_property": ["r²SCAN single point (28 atoms, 12 k-points): 23 s on 4 vCPUs (AMD EPYC).", "r²SCAN single point (28 atoms, 60 k-points): 19 s on 16 vCPUs (AMD EPYC).", "r²SCAN single point with band energies, 4 runs (28 atoms, 32 k-points): from 16 s (bands at 7 k-points) to 42 s (bands at 70 k-points) on 16 vCPUs (AMD EPYC), summing to 95 s.", "r²SCAN+SOC single point with band energies, 4 runs (28 atoms, 24 k-points): from 67 s (bands at 18 k-points) to 2.9 min (bands at 57 k-points) on 16 vCPUs (AMD EPYC), summing to 8.2 min.", "r²SCAN+SOC single point with band energies, 4 runs (28 atoms, 24 k-points): from 7.7 min (bands at 99 k-points) to 13 min (bands at 98 k-points) on 16 vCPUs (Intel Xeon), summing to 39 min.", "BoltzTraP2, band interpolation and Boltzmann transport, 3 runs (28 atoms, 16 bands): from 14 s to 28 s (both of those: 517 irreducible k-points) on 4 vCPUs, summing to 63 s.", "Together these used 13 vCPU-hours."]}}